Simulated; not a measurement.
{"material": "Two layers of ZrSe₂, antiparallel, at +4% biaxial strain", "series": ["Two layers of ZrSe₂, antiparallel: the biaxial strain changes"], "method": "Plane-wave PAW DFT in VASP, with static nuclei and a dipole correction, for a free-standing stack. It's relaxed in r²SCAN+rVV10 at 380 eV and 12×12 k-points, and again in each of rev-vdW-DF2, optB86b-vdW and LDA, on that method's own lattice. The lattice is the lone layer's, with the stated strain (positive is tensile). HSE06-D3(BJ) gives single points on the r²SCAN+rVV10 structures, at 350 eV and 9×9 k-points. Levels are generalised Kohn–Sham ones, on the mesh and the lines of symmetry, or for HSE06 on its mesh and at the main method's edges and valleys. Spin–orbit coupling is left out unless it's named, and starts with spin were tried in r²SCAN+rVV10. Each layer's type of structure is assumed, and it may never have been made in that form. The whole upper layer is shifted along the cell's long diagonal, and at each shift only its mean place in the plane is held. Each stacking keeps its symmetry, which in the hollows is threefold. Barriers and stresses are read from a Fourier series through those energies and slopes. Real bilayers switch by moving their walls, so the barrier gives no coercive field. The FFT grids are set by hand, so that compared runs share them, and VASP warns wherever one is under its accurate size.", "definitions": "In the eclipsed stacking the facing anions lie over each other, and the hollow ones are a third and two thirds of the cell's long diagonal from it. A stacking's letters are its planes' sites from the bottom, with capitals for the anions and a space between layers. Two layers are parallel if the sites run the same way from the first plane of each to its second. The binding energy is against the layers alone on the same lattice, per area of one interface, and a spacing is between the facing planes of atoms. The potential's step is the electrostatic potential in the vacuum above less that below, and so is positive where the dipole points up. An electron's vacuum level is that much higher below than above. The polarisation is the dipole per area, which is ε₀ times the step. The moved electrons are those that cross the middle of a gap as the layers are put together.", "known_errors": ["Against measurements, r²SCAN+rVV10's mean absolute error, as a share of their mean, is 16% for the steps of BN's and four dichalcogenides' parallel stacks of 2 to 6 layers (chiefly Wang et al., arXiv:2108.07659, and Cao et al., arXiv:2407.20303; 14 values, mostly too low; 18% in changes between like cases, with 13 of 16 the right way; mark met); 2.8% for a BN bilayer's steps up to 1.7 GPa (arXiv:2609.30491; 5 values, mostly too high; 13% in changes between like cases, with 10 of 10 the right way; mark met); 6% for the splittings at K between the layers of WSe₂ (2 values; 36% in changes between like cases, with 1 of 1 the right way; mark met); 7% for bilayers' shear modes (10 values, mostly too low; 29% in changes between like cases, with 4 of 4 the right way; mark met); 6% for their breathing modes (7 values, mostly too low; 48% in changes between like cases, with 5 of 5 the right way; mark met); 51% for a shear wall's width in WS₂ (Weston et al., arXiv:1911.12664, who don't define it; 1 value, too high; mark missed); 0.3% for hexagonal layers' lattice constants, against their bulk crystals' (11 values, mostly too high; 2.2% in changes between like cases, with 53 of 53 the right way; mark met); 1.6% for the distances between layers' middles, against their bulk crystals' (13 values, mostly too high; 3.4% in changes between like cases, with 67 of 67 the right way; mark met). The marks are our own, and were set beforehand.", "Barriers and binding energies weren't checked against measurements. In an early sample of these bilayers, the bridge's energy differs from the RPA's by 6% (40 cases, and 30% at worst) in r²SCAN+rVV10, and by 77% (40 cases, mostly above, and 124% at worst) in HSE06-D3(BJ). Neither the RPA nor HSE06-D3(BJ) has its own spacings, on which that energy depends steeply.", "The LDA has no long-range dispersion. Its binding energies in an early sample of bilayers differ from r²SCAN+rVV10's by 34% (144 cases, mostly below, and 50% at worst).", "In an early sample, Quantum ESPRESSO differs from VASP by 7% (47 cases, mostly below, and at worst −9.9 against +1.9 mV) in the step, and 11% (56 cases, mostly below, and 18% at worst) in the bridge's energy. Each such percentage is the sum of the differences' sizes over the sum of the values'. A later case can differ by more than the sample's worst.", "A Janus layer's own step differs between the codes through Quantum ESPRESSO's potentials, which were made for PBE. In one MoSSe layer its step is 11% under VASP's with PseudoDojo's and 5% over with SG15's, while harder potentials move VASP's by under 2%.", "Band edges and gaps weren't checked against measurements. These methods' gaps, HSE06's included, are usually under a free layer's quasiparticle gap."], "layers_from_the_bottom": [{"layer": "ZrSe₂", "structure": "octahedral (T)", "r²SCAN+rVV10": {"own_lattice_constant_A": 3.791, "strain_percent": 4.0, "size_of_its_own_step_V": 0.0}}], "symmetry": "The two hollow stackings are each other's mirror images, with the same energy and opposite dipoles. So only the first is listed, and the bridge and the eclipsed stacking have no vertical dipole.", "lattice_constant_A": {"r²SCAN+rVV10": 3.943, "rev-vdW-DF2": 3.919, "optB86b-vdW": 3.914, "LDA": 3.858}, "binding_energy_in_the_lower_hollow_meV_per_A2": {"r²SCAN+rVV10": 15.09, "LDA": 11.1}, "stackings": {"first hollow": {"sites": "AbC AcB", "spacing_A": {"r²SCAN+rVV10": 3.158, "rev-vdW-DF2": 3.072, "optB86b-vdW": 3.075, "LDA": 2.936}, "potential's_step_mV": {"r²SCAN+rVV10": 28.8, "rev-vdW-DF2": 47.2, "optB86b-vdW": 47.3, "LDA": 63.3, "HSE06-D3(BJ)": 21.5}, "upward_force_left_on_the_upper_layer_eV_per_A_per_cell": {"HSE06-D3(BJ)": -0.124}, "electrons_moved_up_1e12_per_cm2": {"r²SCAN+rVV10": [-0.71]}, "rise_of_the_mean_potential_at_the_atoms_between_the_layers_mV": {"r²SCAN+rVV10": 22.5, "rev-vdW-DF2": 39.1, "rev-vdW-DF2 with spin–orbit coupling": 38.6, "optB86b-vdW": 39.3, "LDA": 50.6, "HSE06": 16.1}, "shear_mode_of_rigid_layers_per_cm": {"r²SCAN+rVV10": 13.6, "optB86b-vdW": 13.6, "LDA": 13.4}, "breathing_mode_of_rigid_layers_per_cm": {"r²SCAN+rVV10": 30.5, "rev-vdW-DF2": 31.5, "optB86b-vdW": 31.3, "LDA": 33.7}, "gap_eV": {"r²SCAN+rVV10": 1.208, "rev-vdW-DF2": 0.771, "rev-vdW-DF2 with spin–orbit coupling": 0.617, "optB86b-vdW": 0.77, "LDA": 0.63, "HSE06": 1.609}, "valence_and_conduction_edges_against_the_vacuum_above_eV": {"r²SCAN+rVV10": [-6.259, -5.051], "rev-vdW-DF2": [-6.004, -5.233], "rev-vdW-DF2 with spin–orbit coupling": [-5.846, -5.229], "optB86b-vdW": [-5.964, -5.195], "LDA": [-5.926, -5.296], "HSE06": [-6.483, -4.874]}, "their_places": {"r²SCAN+rVV10": ["0.25 of the way from Γ to K, with 51% and 49% on the layers from the bottom", "M, with 23% and 77% on the layers from the bottom"], "rev-vdW-DF2 with spin–orbit coupling": ["Γ, with 67% and 33% on the layers from the bottom", "M, with 16% and 84% on the layers from the bottom"], "HSE06": ["Γ, with 59% and 41% on the layers from the bottom", "M, with 33% and 67% on the layers from the bottom"]}}, "bridge": {"sites": "midway between the hollows", "energy_over_the_first_hollow_meV_per_cell": {"r²SCAN+rVV10": 14.18, "LDA": 12.95, "HSE06-D3(BJ)": 25.12}, "spacing_A": {"r²SCAN+rVV10": 3.262, "LDA": 3.029}, "upward_force_left_on_the_upper_layer_eV_per_A_per_cell": {"HSE06-D3(BJ)": -0.121}}, "eclipsed": {"sites": "AbC CbA", "energy_over_the_first_hollow_meV_per_cell": {"r²SCAN+rVV10": 71.07, "LDA": 54.9, "HSE06-D3(BJ)": 120.58}, "spacing_A": {"r²SCAN+rVV10": 3.727, "rev-vdW-DF2": 3.596, "optB86b-vdW": 3.596, "LDA": 3.446}, "upward_force_left_on_the_upper_layer_eV_per_A_per_cell": {"HSE06-D3(BJ)": -0.104}}}, "sliding_between_the_hollows": {"change_in_the_step_from_the_first_to_the_second_mV": {"r²SCAN+rVV10": -57.6, "rev-vdW-DF2": -94.4, "optB86b-vdW": -94.6, "LDA": -126.6, "HSE06-D3(BJ)": -42.9}, "half_the_change_in_polarisation_pC_per_m": {"r²SCAN+rVV10": 0.255, "rev-vdW-DF2": 0.418, "optB86b-vdW": 0.419, "LDA": 0.561, "HSE06-D3(BJ)": 0.19}, "methods_agree_on_that_change's_sign": "yes", "barrier_from_the_lower_hollow_meV_per_cell": {"r²SCAN+rVV10": 14.18, "LDA": 12.95}, "barrier_from_the_lower_hollow_meV_per_A2": {"r²SCAN+rVV10": 1.053, "LDA": 1.005}, "largest_shear_stress_out_of_the_lower_hollow_MPa": {"r²SCAN+rVV10": 233.0, "LDA": 229.0}}, "lone_wall_between_opposite_domains": {"model": "These are worked out from each method's sliding curve and the layer's stiffness, by the continuum Frenkel–Kontorova model of two flat sheets that share the strain, and not from a cell with a wall in it. A shear wall runs along the slip, and a tensile one across it. The width is the slip over its steepest gradient.", "layer's_C11_and_C12_N_per_m": {"r²SCAN+rVV10": [56.6, 6.7], "rev-vdW-DF2": [52.2, 5.6], "optB86b-vdW": [52.7, 5.8], "LDA": [54.5, 5.6]}, "shear_wall's_energy_eV_per_nm": {"r²SCAN+rVV10": 0.617, "optB86b-vdW": 0.597, "LDA": 0.585}, "shear_wall's_width_nm": {"r²SCAN+rVV10": 4.38, "optB86b-vdW": 4.16, "LDA": 4.34}, "tensile_wall's_energy_eV_per_nm": {"r²SCAN+rVV10": 0.929, "optB86b-vdW": 0.896, "LDA": 0.874}, "tensile_wall's_width_nm": {"r²SCAN+rVV10": 6.59, "optB86b-vdW": 6.24, "LDA": 6.48}}, "r²SCAN+rVV10_along_the_long_diagonal": {"shift_from_the_eclipsed_stacking_A": [0.0, 1.138, 2.277, 2.846, 3.415], "energy_meV_per_cell": [71.07, 43.46, 0.0, 8.08, 14.18], "spacing_A": [3.727, 3.475, 3.158, 3.222, 3.262], "potential's_step_mV": [0.0, 8.5, 28.8, 21.4, 0.0]}, "r²SCAN+rVV10_structure_in_the_first_hollow": {"cell_A": [[3.4148, -1.9715, 0.0], [3.4148, 1.9715, 0.0], [0.0, 0.0, 24.0]], "fractional_positions": {"Se": "0.0000 0.0000 0.3093; 0.6667 0.6667 0.4342; 0.0000 0.0000 0.5658; 0.3333 0.3333 0.6907", "Zr": "0.3333 0.3333 0.3717; 0.6667 0.6667 0.6283"}}, "run_times": ["r²SCAN+rVV10 relaxation in VASP, 8 runs (3 to 6 atoms): 80 to 475 s each on 8 vCPUs (AMD EPYC, Intel Xeon).", "r²SCAN+rVV10 relaxation in VASP, 4 runs (6 atoms): 297 to 682 s each on 16 vCPUs (AMD EPYC, Intel Xeon).", "r²SCAN+rVV10 single point and bands in VASP (6 atoms): 161 s on 16 vCPUs (AMD EPYC).", "r²SCAN+rVV10 single points in VASP (6 atoms): 763 s on 8 vCPUs (AMD EPYC).", "rev-vdW-DF2 relaxation in VASP, 10 runs (3 to 6 atoms): 39 to 430 s each on 8 vCPUs (AMD EPYC, Intel Xeon).", "rev-vdW-DF2 single point and bands in VASP (6 atoms): 79 s on 16 vCPUs (AMD EPYC).", "rev-vdW-DF2 single point and bands with spin–orbit coupling in VASP (6 atoms): 194 s on 32 vCPUs (Intel Xeon).", "rev-vdW-DF2 single points in VASP (6 atoms): 312 s on 8 vCPUs (AMD EPYC).", "optB86b-vdW relaxation in VASP, 10 runs (3 to 6 atoms): 32 to 406 s each on 8 vCPUs (AMD EPYC, Intel Xeon).", "optB86b-vdW single point and bands in VASP (6 atoms): 78 s on 16 vCPUs (AMD EPYC).", "optB86b-vdW single points in VASP (6 atoms): 223 s on 8 vCPUs (Intel Xeon).", "LDA relaxation in VASP, 10 runs (3 to 6 atoms): 19 to 324 s each on 8 vCPUs (AMD EPYC, Intel Xeon).", "LDA single point and bands in VASP (6 atoms): 105 s on 8 vCPUs (AMD EPYC).", "LDA single points in VASP (6 atoms): 301 s on 8 vCPUs (AMD EPYC).", "HSE06-D3(BJ) single point in VASP, 3 runs (6 atoms): 627 to 1,460 s each on 32 vCPUs (AMD EPYC).", "r²SCAN+rVV10 single points with spin in VASP (6 atoms): 678 s on 8 vCPUs (AMD EPYC).", "r²SCAN+rVV10 single points of the layers, together and alone, in VASP (6 atoms): 242 s on 8 vCPUs (AMD EPYC)."]}